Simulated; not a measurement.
{"formula": "Na2Zn3Cl8", "space_group": "R-3m", "property": "effective masses", "method": {"name": "r²SCAN without spin–orbit coupling or phonons, as the bare bands' conductivity masses, averaged over each edge's carriers at 300 K", "program": "The DFT code and BoltzTraP2 26.3.1", "known_error": "In our tests against HSE06 with spin–orbit coupling, r²SCAN's mean masses were 8% off for the electrons of 12 semiconductors and 13% off for the holes of nine, which were mostly too light."}, "notes": ["A carrier's mass is the harmonic mean over directions.", "The distance to the next band is the least at one k-point, among the states within 0.1 eV of the edge.", "Coordinates of k are in the reciprocal axes of the conventional cell.", "The remaining notes are on the crystal's structure and ground state.", "The gap of a halide in r²SCAN is typically 25 to 35% too narrow, by our tests."], "values": {"electron_mass_mₑ": 0.42, "electron_masses_by_direction_mₑ": {"in the ab plane": 0.39, "along c": 0.49}, "electron_density_of_states_mass_mₑ": 0.41, "effective_density_of_conduction_states_at_300_K_per_cm3": 6.7e+18, "conduction_bottom_at": "Γ", "distance_to_the_next_conduction_band_eV": 0.6, "hole_mass_mₑ": 2.4, "hole_masses_by_direction_mₑ": {"in the ab plane": 1.7, "along c": 14}, "hole_density_of_states_mass_mₑ": 11, "effective_density_of_valence_states_at_300_K_per_cm3": 9.3e+20, "valence_top_at": "near k = (0.22, 0, 0.56)", "distance_to_the_next_valence_band_eV": 0.0}, "structure": {"cell": {"a": 7.226, "c": 19.447}, "sites": [["Na", "6c", 0, 0, 0.3406], ["Zn", "9d", 0.5, 0, 0.5], ["Cl", "6c", 0, 0, 0.0964], ["Cl", "18h", 0.1588, 0.8412, 0.2374]], "relaxed_in": "r²SCAN", "starting_structure": "a calculated one from the Open Quantum Materials Database"}, "ground_state": {"method": "r²SCAN", "program": "dft", "energy_above_hull_meV_per_atom": 44, "magnetic_order": "none"}, "run_times": {"this_property": ["r²SCAN single point with band energies, 2 runs (13 atoms, 50 k-points): 8 s (bands at 1 k-point) and 16 s (bands at 32 k-points) on 4 vCPUs (Intel Xeon).", "r²SCAN single point with band energies, 4 runs (13 atoms, 50 k-points): from 16 s (bands at 259 k-points) to 37 s (bands at 320 k-points) on 16 vCPUs (Intel Xeon), summing to 93 s.", "BoltzTraP2, band interpolation and Boltzmann transport (13 atoms, 12 bands, 448 irreducible k-points): 7 s on 4 vCPUs (AMD EPYC).", "Together these used 27 vCPU-minutes."]}}